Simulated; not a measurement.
{"formula": "C12H14Cl2", "space_group": "P2_1/c", "property": "spin–orbit splittings at the band edges", "method": {"name": "r²SCAN with spin–orbit coupling", "program": "dft", "known_error": "In our tests on 11 semiconductors with no atom heavier than tellurium, r²SCAN's split-off energies were typically 5% under the measured ones (in Carrier and Wei, arXiv:cond-mat/0403409), while its gaps are usually too narrow, and its spin splittings have had only one test against measurement (Sakano et al., arXiv:1205.3005)."}, "notes": ["The bands, and so the gap, were made self-consistent with spin–orbit coupling, with no atom moved.", "The crystal has an inversion, which with time reversal keeps every level twofold, so no band's spins are split.", "Coordinates of k are in the reciprocal axes of the conventional cell.", "The remaining notes are on the crystal's structure and ground state.", "In a crystal of molecules, the gap in r²SCAN+rVV10 was typically 35 to 45% narrower than by G₀W₀ in our tests."], "caution": "The crystal's structure or ground state is in some doubt; see the notes after the results.", "structure": {"cell": {"a": 3.866, "b": 12.206, "c": 11.022, "beta": 100.57}, "sites": [["C", "4e", 0.0188, 0.0531, 0.0179], ["C", "4e", 0.2254, 0.0878, 0.1325], ["C", "4e", 0.278, 0.1918, 0.1731], ["C", "4e", 0.4206, 0.0107, 0.2277], ["C", "4e", 0.403, 0.5846, 0.1642], ["C", "4e", 0.5045, 0.2044, 0.2971], ["H", "4e", 0.1164, 0.6166, 0.5418], ["H", "4e", 0.1189, 0.5725, 0.145], ["H", "4e", 0.2413, 0.549, 0.7571], ["H", "4e", 0.2629, 0.7539, 0.2085], ["H", "4e", 0.3657, 0.2469, 0.3617], ["H", "4e", 0.3862, 0.0366, 0.8115], ["H", "4e", 0.5018, 0.0649, 0.4205], ["Cl", "4e", 0.1015, 0.1944, 0.5911]], "relaxed_in": "r²SCAN+rVV10", "starting_structure": "a measured one from the Crystallography Open Database"}, "values": {"r²SCAN_gap_without_the_coupling_eV": 2.25, "r²SCAN_gap_with_the_coupling_eV": 2.25, "valence_top_at": "near k = (0.11, 0, 0.21)", "conduction_bottom_at": "zone-boundary point k = (0.5, 0, 0)", "valence_spin_splitting_meV": 0, "valence_spin_splitting_coefficient_α_eV_Å": 0, "conduction_spin_splitting_meV": 0, "conduction_spin_splitting_coefficient_α_eV_Å": 0}, "ground_state": {"method": "r²SCAN+rVV10", "program": "dft", "energy_above_hull_meV_per_atom": 140, "magnetic_order": "none"}, "notes_on_the_results": {"notes": ["Without the coupling, neither edge is a threefold level that lies clear of the other bands, so no split-off energy is given.", "The remaining notes are on the crystal's structure and ground state.", "Its volume ends 10% smaller and its cell's a ends 7% shorter than in the measured structure from which it began. The calculation leaves out thermal and zero-point expansion."]}, "run_times": {"this_property": ["r²SCAN single point, 2 runs (56 atoms): 10 s (20 k-points) and 24 s (90 k-points) on 16 vCPUs (Intel Xeon).", "r²SCAN single point with band energies, 2 runs (56 atoms, 20 k-points): 12 s (bands at 73 k-points) and 15 s (bands at 28 k-points) on 16 vCPUs.", "r²SCAN+SOC single point with band energies (56 atoms, 20 k-points, with a search for the band edges over many further k-points): 27 s on 16 vCPUs (Intel Xeon).", "Together these used 23 vCPU-minutes."]}}